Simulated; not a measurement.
{"film": "organosilicate glass (SiCOH) with two methyl groups to three Si", "guest": "Li", "charge": "+1", "method": "Plane-wave PAW DFT in our DFT code, at Γ, in fixed periodic cells with one added atom of the guest. Many starts were proposed by a learned potential, and r²SCAN found every structure here, with a cutoff of 330 eV, coarse grids and a held total spin. Energies are single points at those structures, with a free spin and the program's search for lower electronic states, in r²SCAN, r²SCAN+rVV10 and PBEsol at 570 eV, and in HSE06 and DD-PBE0 at 510 eV. (The cutoffs are smooth, and the program's warnings quote their upper ends, 10% higher.) Another method may prefer another site, spin or path than r²SCAN's. DD-PBE0 is PBE0 with 1/ε∞ of exact exchange, here 0.48. A full shell with a wide gap was tested for a magnetic state only in r²SCAN. There is no spin–orbit coupling, and no thermal or zero-point term. A cell's highest filled and lowest empty Kohn–Sham levels are given where they lie at the guest, shifted for its images, which can put them outside the gap.", "cells": "The film is modelled by 5 periodic cells, with no surface, which were chosen from 12 for a low energy and a wide gap. Each was built from chosen groups, with no dangling bond, by Wooten, Winer and Weaire's bond switching on our own rough springs, at a chosen 1.45 g/cm³, so its chemistry is assumed, and a deposited film has more defects. The learned potential PET-MAD-S 1.6 then relaxed each, with or without a brief anneal, and kept whichever of 50 or more local disturbances lowered it, and r²SCAN+rVV10 relaxed it to zero stress. This record uses 4 of them.", "check_against_measurements": "This film and charge haven't been checked. In the method's main check, which it missed, singly charged ions' barriers in SiO₂ and As₂Se₃ were about a quarter too low. Six looser comparisons were from 56% too low to 31% too high, and four disputed or doubtful measurements were missed by factors of 2 to 9.", "known_errors": "Cells' barriers scatter by a median 21% of their mean. A missed chain leaves a barrier too high, and a missed site too low. Searched twice as hard from another seed, 11 barriers under 2.8 eV moved by a mean of 7% (37% at worst). Higher ones are usually too high: 11 moved by a mean of 12% (39% at worst), mostly downwards. The RPA, at r²SCAN's structures, differed from 113 full shells' barriers by a mean of 4%, and VASP's r²SCAN from 14 barriers by 1%. In cells four times as large, 9 barriers at charge +1 moved by a mean of 1.4%, and 3 other saddles weren't found again. Real films have rarer and deeper traps, and other defects, than a few small cells do.", "film_alone": {"atoms_in_a_cell": {"Si": 27, "C": 18, "O": 45, "H": 54}, "density_g_per_cm3": 1.6, "r²SCAN_permittivity_at_Γ_as_a_median_of_three_cells": {"static": 3.08, "optical": 2.09}, "gap_at_Γ_eV": {"r²SCAN": 6.3, "r²SCAN+rVV10": 6.16, "PBEsol": 5.66, "HSE06": 7.13, "DD-PBE0": 9.95}}, "definitions": "A cell's barrier is the highest top on the lowest chain of hops found that takes the guest from its lowest site to a site at least 10 Å away, and counts from the lowest site. The search, in r²SCAN, pulled the guest from the low sites in many directions, ran elastic bands between some of them, converged the saddles that mattered, and relaxed to both sides of each. The other methods were run only at the first site and r²SCAN's one or two highest tops, so they can miss their own highest. It's that atom's own barrier, with no field and no other defect. The charge is the whole cell's, and the barrier has no correction for its images. The film's strain energy is that of its atoms as they stand, with the guest taken away, over the untouched film. Its lasting change compares the last site with the first, each emptied and relaxed. Two of the film's atoms count as bonded up to 0.33 Å over their covalent radii's sum, unless both are Si, Ge, B or P and they share two or more N, O or C neighbours. A bond is listed as broken or made only if their distance also changes by over 0.5 Å, and a metal's contacts with metals, Si or Ge aren't listed.", "this_charge's_mean_energy_over_the_stablest_at_mid-gap_eV": {"r²SCAN": 0.0, "HSE06": 0.0}, "mean_barrier_eV": {"r²SCAN": 0.82, "r²SCAN+rVV10": 0.84, "PBEsol": 0.82, "HSE06": 0.81, "DD-PBE0": 0.84}, "methods_spread_percent_of_r²SCAN's": 4, "methods_agree_on_the_cells'_order": true, "rates": {"about": "log₁₀ of the rate a second of such a move, from each method's mean barrier, with an assumed prefactor of 10¹³ a second, no field, and the film and the charge unchanged. An error of 0.2 eV is 1.5 powers of ten at 400 °C.", "100 °C": {"r²SCAN": 1.9, "r²SCAN+rVV10": 1.7, "PBEsol": 1.9, "HSE06": 2.1, "DD-PBE0": 1.7, "r²SCAN's_slowest_and_fastest_cells": [-0.8, 7.6]}, "400 °C": {"r²SCAN": 6.9, "r²SCAN+rVV10": 6.7, "PBEsol": 6.9, "HSE06": 6.9, "DD-PBE0": 6.7, "r²SCAN's_slowest_and_fastest_cells": [5.3, 10.0]}}, "by_cell": {"cell 1": {"search": "195 pulls and 5 bands met 62 sites and 17 converged saddles, in 7,912 force calls, of which the last 3,657 gained little or nothing.", "barrier_eV": {"r²SCAN": 0.88, "r²SCAN+rVV10": 0.88, "PBEsol": 0.87, "HSE06": 0.9, "DD-PBE0": 0.9, "RPA on r²SCAN's orbitals, at Γ only, with a screening cutoff of 400 eV": 0.89}, "r²SCAN": {"lowest_site": {"film's_bonds_changed": "none", "neighbours_Å": "O 1.97, O 1.99, O 2.03, O 2.06", "guest's_Bader_charge_e": 0.91, "cell's_moment_μB": 0, "film's_strain_energy_eV": 0.56, "atoms_within_3.6_Å_of_the_guest_xyz": "O -1.49 0.26 1.26; O -0.11 0.82 -1.81; O 0.55 -1.51 -1.24; O 0.86 -0.32 1.84; Si -0.54 0.08 2.60; Si 0.37 -0.57 -2.58; H 1.03 2.56 0.83; Si 2.04 -1.48 1.82; O 1.42 -2.69 0.92; Si 1.28 -2.91 -0.69; Si -3.05 0.75 1.03; H -2.94 0.62 -1.42; Si -0.42 2.32 -2.39; H -3.26 -0.96 -0.68; O 3.26 -0.80 1.02; C -3.50 0.11 -0.64; H 2.62 2.44 0.06"}, "highest_top": {"distance_from_the_lowest_site_Å": 9.6, "film's_bonds_changed_since_then": "none", "neighbours_Å": "O 1.89, O 1.90", "guest's_Bader_charge_e": 0.93, "cell's_moment_μB": 0, "film's_strain_energy_eV": 0.52, "atoms_within_3.6_Å_of_the_guest_xyz": "O 0.20 -0.73 -1.73; O 0.61 1.79 0.21; H -1.43 0.72 1.92; H 1.56 -0.11 2.41; Si -0.09 2.75 -0.98; O -0.01 1.80 -2.31; Si -0.39 0.33 -2.89; Si 0.91 -2.24 -1.77; H 2.49 -1.82 0.08; Si 1.76 2.14 1.37; C 2.36 0.53 2.04; H 2.94 -0.02 1.30; O -3.09 0.78 -0.62; C -2.21 1.49 1.94; O -0.11 -3.20 -0.96; O -1.62 2.94 -0.49; C 2.55 -2.13 -0.96; Si -2.77 2.09 0.29; O -2.00 0.17 -2.94"}, "hops": [{"top_eV": 0.73, "neighbours_at_the_top_Å": "O 1.94, O 1.95, O 2.42", "next_site_eV": 0.5, "neighbours_there_Å": "O 1.93, O 1.94, O 2.10", "guest_moves_Å": 4.9, "film's_largest_move_Å": 0.8, "lesser_sites_passed": 1}, {"top_eV": 0.79, "top_is": "a site with next to no barrier beside it", "neighbours_at_the_top_Å": "H 1.95, H 2.02, O 2.04, O 2.06, O 2.14", "next_site_eV": 0.48, "neighbours_there_Å": "O 1.96, O 1.96, O 2.05", "guest_moves_Å": 2.7, "film's_largest_move_Å": 0.8, "lesser_sites_passed": 1}, {"top_eV": 0.59, "neighbours_at_the_top_Å": "O 2.00, O 2.01, O 2.11", "next_site_eV": 0.47, "neighbours_there_Å": "O 2.00, O 2.05, O 2.06", "guest_moves_Å": 3.0, "film's_largest_move_Å": 0.7, "lesser_sites_passed": 2}, {"top_eV": 0.88, "neighbours_at_the_top_Å": "O 1.89, O 1.90", "next_site_eV": 0.78, "neighbours_there_Å": "O 1.90, O 1.92, O 2.15", "guest_moves_Å": 3.9, "film's_largest_move_Å": 1.2, "lesser_sites_passed": 3}], "film's_bonds_changed_at_the_end": "none", "lasting_change_in_the_film_eV": 0.0}}, "cell 2": {"search": "123 pulls and 6 bands met 59 sites and 16 converged saddles, in 6,514 force calls, of which the last 3,615 gained little or nothing.", "barrier_eV": {"r²SCAN": 1.02, "r²SCAN+rVV10": 1.06, "PBEsol": 1.06, "HSE06": 0.98, "DD-PBE0": 1.01}, "r²SCAN": {"lowest_site": {"film's_bonds_changed": "none", "neighbours_Å": "O 2.03, O 2.10, O 2.16, O 2.18, O 2.28", "guest's_Bader_charge_e": 0.92, "cell's_moment_μB": 0, "film's_strain_energy_eV": 0.78, "atoms_within_3.6_Å_of_the_guest_xyz": "O 1.45 0.59 -1.29; O -0.42 1.39 1.51; O -2.06 0.60 -0.23; O -0.34 -1.00 -1.90; O 1.48 -1.07 1.37; O -0.95 -1.67 1.92; Si -2.05 1.30 1.26; Si 0.95 -0.28 -2.58; Si 0.56 -2.30 1.96; Si 2.53 0.01 2.01; Si 2.89 1.24 -0.81; O 3.09 0.86 0.76; Si -1.43 -2.22 -2.13; Si -3.32 -0.19 -0.95; Si 0.34 1.86 2.92; O -2.70 0.26 2.31; O -2.81 -1.61 -1.51; O 1.70 0.99 3.01"}, "highest_top": {"distance_from_the_lowest_site_Å": 7.5, "film's_bonds_changed_since_then": "none", "neighbours_Å": "H 1.96, H 1.98, O 2.04, O 2.05, O 2.50", "guest's_Bader_charge_e": 0.92, "cell's_moment_μB": 0, "film's_strain_energy_eV": 0.58, "atoms_within_3.6_Å_of_the_guest_xyz": "H 0.61 0.33 1.83; H 1.19 1.49 0.52; O -0.35 -1.95 0.47; O 0.16 -1.01 -1.78; C 0.92 1.35 1.58; Si -1.02 -1.91 -1.04; O -2.20 -0.81 -0.86; H 0.12 2.05 1.83; H 2.00 -2.42 -0.62; Si 0.40 -0.49 -3.33; H 0.51 1.90 -2.77; Si 0.17 -3.02 1.63"}, "hops": [{"top_eV": 0.71, "top_is": "the highest point of a pull or a band, as no saddle converged", "neighbours_at_the_top_Å": "O 1.91, O 2.01, O 2.25, O 2.31, O 2.51", "next_site_eV": 0.08, "neighbours_there_Å": "O 2.01, O 2.06, O 2.19, O 2.38, O 2.40", "guest_moves_Å": 0.9, "film's_largest_move_Å": 1.9}, {"top_eV": 0.2, "top_is": "the highest point of a pull or a band, as no saddle converged", "neighbours_at_the_top_Å": "O 1.94, O 1.94, O 2.33, O 2.45, O 2.51", "next_site_eV": 0.01, "neighbours_there_Å": "O 1.99, O 2.02, O 2.17, O 2.45, O 2.48, O 2.49", "guest_moves_Å": 0.5, "film's_largest_move_Å": 1.2}, {"top_eV": 0.83, "neighbours_at_the_top_Å": "O 1.91, O 2.04, H 2.12, O 2.40", "next_site_eV": 0.39, "neighbours_there_Å": "O 1.90, O 1.91, O 1.95, H 2.12", "guest_moves_Å": 4.7, "film's_largest_move_Å": 1.3, "lesser_sites_passed": 3}, {"top_eV": 1.02, "neighbours_at_the_top_Å": "H 1.96, H 1.98, O 2.04, O 2.05, O 2.50", "next_site_eV": 0.68, "neighbours_there_Å": "O 2.00, O 2.11, O 2.16", "guest_moves_Å": 5.3, "film's_largest_move_Å": 0.5, "lesser_sites_passed": 1}], "film's_bonds_changed_at_the_end": "none", "lasting_change_in_the_film_eV": 0.0}}, "cell 3": {"search": "134 pulls and 6 bands met 50 sites and 19 converged saddles, in 5,366 force calls, of which the last 3,784 gained little or nothing.", "barrier_eV": {"r²SCAN": 0.4, "r²SCAN+rVV10": 0.4, "PBEsol": 0.39, "HSE06": 0.42, "DD-PBE0": 0.45}, "r²SCAN": {"lowest_site": {"film's_bonds_changed": "none", "neighbours_Å": "O 1.94, O 1.95, O 1.99, O 2.38", "guest's_Bader_charge_e": 0.91, "cell's_moment_μB": 0, "film's_strain_energy_eV": 0.62, "atoms_within_3.6_Å_of_the_guest_xyz": "O 1.40 1.35 0.08; O -0.06 -0.64 -1.84; O -1.23 -0.99 1.21; O 0.47 0.54 2.27; Si 1.85 1.16 1.66; H -2.04 1.46 -1.16; Si -0.67 -0.54 2.71; Si -1.68 -0.74 -2.19; O -2.35 -1.64 -1.02; Si 2.12 1.74 -1.37; Si -2.22 -2.13 0.52; Si 1.36 -0.80 -2.72; O 2.37 0.31 -2.09; H -0.85 3.09 0.49; C -2.30 0.99 -2.11; H 3.03 -0.94 1.30; O 0.96 2.55 -2.17"}, "highest_top": {"distance_from_the_lowest_site_Å": 7.6, "film's_bonds_changed_since_then": "none", "neighbours_Å": "O 2.05, O 2.08, H 2.13", "guest's_Bader_charge_e": 0.93, "cell's_moment_μB": 0, "film's_strain_energy_eV": 0.7, "atoms_within_3.6_Å_of_the_guest_xyz": "O 1.51 1.04 0.92; O 1.74 -0.82 -0.79; H -2.03 0.46 0.43; H -1.19 1.99 -0.02; C -1.74 1.47 0.76; H -1.13 1.40 1.67; O 0.83 -2.14 1.18; O -1.03 -1.40 -1.95; Si 2.60 0.41 -0.12; Si 1.62 -2.37 -0.22; O -0.96 1.11 -2.55; H -2.21 -1.98 1.09; Si -1.85 -0.25 -2.77; O 0.70 -3.22 -1.23; Si 1.90 1.92 2.30; O 3.04 1.44 -1.23"}, "hops": [{"top_eV": 0.28, "neighbours_at_the_top_Å": "O 1.96, O 2.07", "next_site_eV": 0.0, "neighbours_there_Å": "O 1.98, O 2.00, O 2.00", "guest_moves_Å": 3.3, "film's_largest_move_Å": 1.3, "lesser_sites_passed": 1}, {"top_eV": 0.34, "neighbours_at_the_top_Å": "O 2.01, O 2.26, O 2.44", "next_site_eV": 0.02, "neighbours_there_Å": "O 1.95, O 1.97, O 1.99", "guest_moves_Å": 3.8, "film's_largest_move_Å": 1.4, "lesser_sites_passed": 1}, {"top_eV": 0.4, "neighbours_at_the_top_Å": "O 2.05, O 2.08, H 2.13", "next_site_eV": 0.12, "neighbours_there_Å": "O 1.93, O 1.97, O 2.07", "guest_moves_Å": 4.1, "film's_largest_move_Å": 0.8}, {"top_eV": 0.35, "neighbours_at_the_top_Å": "O 1.99, O 2.00, O 2.16", "next_site_eV": 0.26, "neighbours_there_Å": "O 2.01, O 2.01, O 2.12, O 2.34", "guest_moves_Å": 3.3, "film's_largest_move_Å": 2.2, "lesser_sites_passed": 1}], "film's_bonds_changed_at_the_end": "none", "lasting_change_in_the_film_eV": 0.06}}, "cell 4": {"search": "96 pulls and 5 bands met 49 sites and 14 converged saddles, in 5,127 force calls, of which the last 3,537 gained little or nothing.", "barrier_eV": {"r²SCAN": 0.97, "r²SCAN+rVV10": 1.01, "PBEsol": 0.95, "HSE06": 0.93, "DD-PBE0": 0.98}, "r²SCAN": {"lowest_site": {"film's_bonds_changed": "none", "neighbours_Å": "O 1.92, O 2.02, O 2.06, O 2.09, O 2.50", "guest's_Bader_charge_e": 0.91, "cell's_moment_μB": 0, "film's_strain_energy_eV": 0.59, "atoms_within_3.6_Å_of_the_guest_xyz": "O -0.30 1.02 1.59; O 1.89 0.25 -0.67; O -1.86 -0.59 -0.66; O 0.33 -1.64 -1.25; O 0.58 -1.37 2.01; Si 1.80 -1.07 -1.64; Si -1.26 -1.78 -1.65; Si -0.16 -0.15 2.76; H 2.78 -0.69 1.55; Si 2.72 1.69 -0.75; Si -0.55 2.65 1.89; Si -3.32 -0.17 -0.02; O 1.63 2.78 -1.22; O -3.24 1.41 0.32; O -0.07 3.51 0.64"}, "highest_top": {"distance_from_the_lowest_site_Å": 10.3, "film's_bonds_changed_since_then": "none", "neighbours_Å": "O 1.91, H 2.09, O 2.40, O 2.43", "guest's_Bader_charge_e": 0.93, "cell's_moment_μB": 0, "film's_strain_energy_eV": 0.53, "atoms_within_3.6_Å_of_the_guest_xyz": "O 0.10 -0.16 -1.90; H 0.50 -0.78 1.87; H 1.05 0.97 1.75; O 2.29 -0.17 -0.67; O -2.14 -0.66 -0.94; C 0.96 0.08 2.38; Si 1.67 -0.53 -2.15; Si -1.46 -0.45 -2.42; H 0.30 0.33 3.22; H 1.19 2.55 -1.69; H -2.53 -1.24 2.09; H -0.53 2.91 -1.98"}, "hops": [{"top_eV": 0.83, "neighbours_at_the_top_Å": "O 1.92, O 2.08, O 2.40, O 2.51", "next_site_eV": 0.23, "neighbours_there_Å": "O 1.98, O 2.04, O 2.07", "guest_moves_Å": 5.6, "film's_largest_move_Å": 0.5, "lesser_sites_passed": 1}, {"top_eV": 0.62, "neighbours_at_the_top_Å": "O 1.94, O 1.99", "next_site_eV": 0.46, "neighbours_there_Å": "O 2.03, O 2.04, O 2.05", "guest_moves_Å": 3.0, "film's_largest_move_Å": 1.8}, {"top_eV": 0.97, "neighbours_at_the_top_Å": "O 1.91, H 2.09, O 2.40, O 2.43", "next_site_eV": 0.65, "neighbours_there_Å": "O 1.99, O 2.00, H 2.09, O 2.12", "guest_moves_Å": 6.7, "film's_largest_move_Å": 0.6, "lesser_sites_passed": 5}], "film's_bonds_changed_at_the_end": "none", "lasting_change_in_the_film_eV": 0.0}}}, "run_times": ["further relaxations at one charge, in r²SCAN at the searches' cutoff, in our DFT code, 4 runs (145 atoms): 596 to 1,224 s each on 8 vCPUs (AMD EPYC, Intel Xeon).", "a stretch of the search for hops, in r²SCAN at the searches' cutoff, in our DFT code, 10 runs (145 atoms): 1,474 to 7,375 s each on 8 vCPUs (AMD EPYC, Intel Xeon).", "single points in r²SCAN, with the search for lower states, in our DFT code, 12 runs (144 to 145 atoms): 50 to 342 s each on 8 vCPUs (AMD EPYC, Intel Xeon).", "single points in r²SCAN, then r²SCAN+rVV10, then PBEsol, with the search for lower states, in our DFT code, 12 runs (145 atoms): 78 to 112 s each on 8 vCPUs (AMD EPYC).", "single points in HSE06, then DD-PBE0, with the search for lower states, in our DFT code, 12 runs (145 atoms): 14 to 25 s each on one H200.", "relaxations of the film with the guest taken out, in r²SCAN at the searches' cutoff, in our DFT code, 4 runs (144 atoms): 197 to 262 s each on 4 vCPUs (AMD EPYC, Intel Xeon).", "single point with r²SCAN, then the RPA, in our DFT code, 3 runs (145 atoms): 49 to 57 s each on one H200."]}